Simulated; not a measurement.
{"formula": "C14H11N3O2S", "space_group": "P-1", "property": "spin–orbit splittings at the band edges", "method": {"name": "r²SCAN with spin–orbit coupling", "program": "dft", "known_error": "In our tests on 11 semiconductors with no atom heavier than tellurium, r²SCAN's split-off energies were typically 5% under the measured ones (in Carrier and Wei, arXiv:cond-mat/0403409), while its gaps are usually too narrow, and its spin splittings have had only one test against measurement (Sakano et al., arXiv:1205.3005)."}, "notes": ["The bands, and so the gap, were made self-consistent with spin–orbit coupling, with no atom moved.", "The crystal has an inversion, which with time reversal keeps every level twofold, so no band's spins are split.", "Coordinates of k are in the reciprocal axes of the conventional cell.", "The remaining notes are on the crystal's structure and ground state.", "In a crystal of molecules, the gap in r²SCAN+rVV10 was typically 35 to 45% narrower than by G₀W₀ in our tests."], "caution": "The crystal's structure or ground state is in some doubt; see the notes after the results.", "structure": {"cell": {"a": 3.914, "b": 8.006, "c": 20.22, "alpha": 90.14, "beta": 92.28, "gamma": 100.21}, "sites": [["C", "2i", 0.0284, 0.1156, 0.1607], ["C", "2i", 0.0719, 0.9923, 0.787], ["C", "2i", 0.1179, 0.9263, 0.9023], ["C", "2i", 0.1959, 0.3258, 0.0521], ["C", "2i", 0.2168, 0.2715, 0.4557], ["C", "2i", 0.2942, 0.4065, 0.4123], ["C", "2i", 0.2932, 0.1174, 0.4356], ["C", "2i", 0.3159, 0.1373, 0.7982], ["C", "2i", 0.3659, 0.0738, 0.9127], ["C", "2i", 0.3962, 0.3914, 0.7358], ["C", "2i", 0.4452, 0.3887, 0.3515], ["C", "2i", 0.443, 0.0994, 0.3746], ["C", "2i", 0.477, 0.7662, 0.6686], ["C", "2i", 0.4682, 0.1796, 0.8605], ["H", "2i", 0.0403, 0.0361, 0.2625], ["H", "2i", 0.097, 0.2894, 0.502], ["H", "2i", 0.0934, 0.4113, 0.0854], ["H", "2i", 0.2229, 0.2282, 0.1701], ["H", "2i", 0.2236, 0.3813, 0.003], ["H", "2i", 0.2364, 0.0072, 0.467], ["H", "2i", 0.3289, 0.7101, 0.1328], ["H", "2i", 0.3615, 0.7812, 0.7153], ["H", "2i", 0.4492, 0.3055, 0.0718], ["H", "2i", 0.4845, 0.1019, 0.9617], ["H", "2i", 0.4951, -0.0243, 0.3607], ["O", "2i", 0.0385, 0.8303, 0.957], ["O", "2i", 0.4289, 0.2299, 0.7419], ["N", "2i", 0.237, 0.5711, 0.4182], ["N", "2i", 0.3404, 0.6554, 0.3673], ["N", "2i", 0.4751, 0.5482, 0.3241], ["S", "2i", 0.2289, 0.5073, 0.7885]], "relaxed_in": "r²SCAN+rVV10", "starting_structure": "a measured one from the Crystallography Open Database"}, "values": {"r²SCAN_gap_without_the_coupling_eV": 2.02, "r²SCAN_gap_with_the_coupling_eV": 2.02, "valence_top_at": "zone-boundary point k = (0, 0, 0.5)", "conduction_bottom_at": "zone-boundary point k = (0, 0.5, −0.5)", "valence_spin_splitting_meV": 0, "valence_spin_splitting_coefficient_α_eV_Å": 0, "conduction_spin_splitting_meV": 0, "conduction_spin_splitting_coefficient_α_eV_Å": 0}, "ground_state": {"method": "r²SCAN+rVV10", "program": "dft", "energy_above_hull_meV_per_atom": 314, "magnetic_order": "none"}, "notes_on_the_results": {"notes": ["Without the coupling, neither edge is a threefold level that lies clear of the other bands, so no split-off energy is given.", "The remaining notes are on the crystal's structure and ground state.", "Its volume ends 8% smaller and its cell's a ends 7% shorter than in the measured structure from which it began. The calculation leaves out thermal and zero-point expansion."]}, "run_times": {"this_property": ["r²SCAN single point, 2 runs (62 atoms): 15 s (18 k-points) and 23 s (64 k-points) on 16 vCPUs (Intel Xeon).", "r²SCAN single point with band energies, 2 runs (62 atoms, 18 k-points): 28 s (bands at 52 k-points) and 65 s (bands at 72 k-points) on 16 vCPUs (Intel Xeon).", "r²SCAN+SOC single point with band energies (62 atoms, 18 k-points, with a search for the band edges over many further k-points): 20 s on 16 vCPUs (AMD EPYC).", "Together these used 40 vCPU-minutes."]}}